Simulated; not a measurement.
{"formula": "Sc2Ag12Al7", "space_group": "P-3", "property": "Bader charges", "method": {"name": "r²SCAN, with Bader's analysis of the density", "program": "our DFT code", "known_error": "In our tests on over 100 crystals, our DFT code's and VASP's mean charges of an element differed by 0.01 e in the median, and by about 0.3 e at most, in perchlorates, where our DFT code's match a calculation with all the electrons."}, "notes": ["Sites are numbered by element in the order of the structure's list, and are given only where an element's atoms differ by 0.05 e or more.", "A Bader charge is not an oxidation state: in a salt it's usually smaller, and in an alloy it also counts how the atoms share the space.", "Our own script averages the atoms' charges, and gives any maximum of the density on a bond between two like atoms of a non-metal or metalloid to those atoms.", "Electrons between the atoms, as in an electride, count as an atom's unless the density has a maximum there."], "structure": {"cell": {"a": 11.684, "c": 3.049}, "sites": [["Sc", "2d", "1/3", "2/3", 0.2552], ["Ag", "6g", 0.0772, 0.2452, 0.2578], ["Ag", "6g", 0.0838, 0.4633, 0.7501], ["Al", "1a", 0, 0, 0], ["Al", "6g", 0.135, 0.7112, 0.7562]], "relaxed_in": "r²SCAN", "starting_structure": "a calculated one from the Alexandria database"}, "values": {"mean_charges_e": {"Sc": 1.44, "Ag": -0.68, "Al": 0.75}, "charges_of_unlike_sites_e": {"Ag1": -0.53, "Ag2": -0.82, "Al1": 1.11, "Al2": 0.69}, "mean_basin_volumes_Å3": {"Sc": 12.1, "Ag": 20.3, "Al": 13.3}}, "ground_state": {"method": "r²SCAN", "program": "our DFT code", "energy_above_hull_meV_per_atom": 59, "magnetic_order": "none"}, "run_times": {"this_property": ["Our DFT code, r²SCAN single point with Bader charges (21 atoms, 324 k-points): 35 s on 16 vCPUs (Intel Xeon)."]}}